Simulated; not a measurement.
{"formula": "Ag2SnBi", "space_group": "P4/mmm", "property": "plasma frequency and Fermi velocity", "method": {"name": "r²SCAN", "program": "The DFT code and BoltzTraP2 26.3.1", "known_error": "In our tests on 28 metals, its plasma frequencies missed the measured ones by 13% in the median and were mostly too high, most of all in the magnets Fe and FeSn, at 1.7 and 2.6 times the measured."}, "notes": ["BoltzTraP2 interpolated the bands from 495 irreducible k-points. The sums over the Fermi surface are at 300 K, without spin–orbit coupling. The plasma frequency is Drude's, unscreened. All electrons are taken to have one mean free path λ, which isn't calculated. Correlations that make electrons heavier are left out.", "The remaining notes are on the crystal's structure and ground state.", "r²SCAN puts grey tin, the reference for Sn, about 0.1 eV per atom too far below white tin, the metal (against the real difference in Mehl et al., arXiv:2010.07168). So a metal's formation energy can be about 0.1 eV too high for each Sn atom, as our fit to measured intermetallics also finds, with a wide scatter. That changes its energy above the hull only where elemental Sn is a competing phase."], "structure": {"cell": {"a": 3.788, "c": 6.498}, "sites": [["Ag", "2g", 0, 0, 0.2263], ["Sn", "1c", 0.5, 0.5, 0], ["Bi", "1d", 0.5, 0.5, 0.5]], "relaxed_in": "r²SCAN", "starting_structure": "a calculated one from the Alexandria database"}, "values": {"plasma_frequency_eV": 7.04, "rms_fermi_velocity_1e5_m_per_s": 11.0, "resistivity_times_mean_free_path_1e-16_ohm_m2": 11.5, "lowest_plasma_frequency_eV": 6.47, "highest_plasma_frequency_eV": 7.31, "resistivity_times_mean_free_path_along_best_axis_1e-16_ohm_m2": 10.5, "resistivity_times_mean_free_path_along_worst_axis_1e-16_ohm_m2": 14.2}, "ground_state": {"method": "r²SCAN", "program": "dft", "energy_above_hull_meV_per_atom": 195, "magnetic_order": "none"}, "notes_on_the_results": {"notes": ["The plasma frequency is 7.31 eV in the ab plane and 6.47 along c, with a root mean square of 7.04. On their own k-mesh, these sums have 0.37 states per eV and atom at the Fermi level.", "The resistivity times λ is 10.5 × 10⁻¹⁶ Ω m² in the ab plane and 14.2 along c, with a harmonic mean of 11.5."]}, "run_times": {"this_property": ["r²SCAN single point with band energies, 5 runs (4 atoms, 486 k-points): from 10 s (bands at 84 k-points) to 22 s (bands at 320 k-points) on 4 vCPUs (Intel Xeon), summing to 79 s.", "BoltzTraP2, band interpolation and Boltzmann transport, 3 runs (4 atoms): from 10 s (6 bands, 495 irreducible k-points) to 11 s (6 bands, 196 irreducible k-points) on 4 vCPUs (AMD EPYC), summing to 32 s.", "Together these used 7.4 vCPU-minutes."]}}